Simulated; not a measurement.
{"formula": "TlAlF4", "space_group": "I4/mcm", "property": "Seebeck coefficient against doping and temperature", "of": {"carriers": "holes"}, "method": {"name": "Boltzmann equation at a constant relaxation time, on r²SCAN's bands with spin–orbit coupling", "program": "The DFT code and BoltzTraP2 26.3.1", "known_error": "In our only tests with gaps over 1 eV in r²SCAN, on three oxides and TiCoSb, whose gaps reach 2.2 eV, it fell short of all 14 measured coefficients, typically by a third."}, "notes": ["BoltzTraP2 interpolated the bands from 213 k-points that symmetry leaves distinct, and misses further points near the edges by about 1 meV.", "Each mass is that of one parabolic band with as many holes and the same conductivity or Seebeck coefficient.", "While one sign of carrier conducts, the coefficient depends on how the relaxation time changes with energy, and not on its length. The second set of values has scattering in proportion to the density of states, which in doped crystals missed measurements by more, nearly always falling short, and sometimes had the wrong sign.", "Doping only moves the Fermi level in the static crystal's bands, which is crude at 10²¹ per cm³. Phonon drag and polarons are left out, and whether the crystal can be so doped or so heated isn't calculated.", "The remaining notes are on the crystal's structure and ground state.", "Without spin–orbit coupling, the gap in r²SCAN of a halide of Tl or Pb is typically about 10% too narrow.", "With spin–orbit coupling a gap in r²SCAN is usually too narrow, so it needn't be nearer the real one than the gap without."], "caution": "Some of these results are doubtful; see the notes after them.", "structure": {"cell": {"a": 5.094, "c": 12.707}, "sites": [["Tl", "4b", 0, 0.5, 0.25], ["Al", "4c", 0, 0, 0], ["F", "8f", 0, 0, 0.1394], ["F", "8h", 0.2052, 0.7052, 0]], "relaxed_in": "r²SCAN", "starting_structure": "a calculated one from the Materials Project"}, "values": {"net_doping_per_cm3": [1e+18, 1e+19, 1e+20, 1e+21], "seebeck_coefficient_microvolt_per_K": {"300 K": [672, 474, 280, 107], "600 K": [750, 552, 354, 162], "900 K": [788, 589, 391, 195]}, "seebeck_coefficient_with_scattering_by_density_of_states_microvolt_per_K": {"300 K": [616, 418, 228, 85], "600 K": [712, 514, 318, 135], "900 K": [757, 559, 361, 169]}, "seebeck_coefficient_by_axis_microvolt_per_K": {"a": {"300 K": [674, 476, 282, 109], "600 K": [752, 554, 356, 164], "900 K": [789, 591, 392, 196]}, "c": {"300 K": [619, 421, 224, 37], "600 K": [678, 480, 281, 83], "900 K": [716, 517, 319, 122]}}, "conductivity_over_relaxation_time_1e18_per_ohm_m_s": {"300 K": [0.018, 0.18, 1.8, 16], "600 K": [0.016, 0.16, 1.6, 15], "900 K": [0.014, 0.14, 1.4, 13]}, "conductivity_over_relaxation_time_by_axis_1e18_per_ohm_m_s": {"a": {"300 K": [0.026, 0.26, 2.6, 24], "600 K": [0.023, 0.23, 2.3, 22], "900 K": [0.021, 0.21, 2.0, 19]}, "c": {"300 K": [0.0022, 0.022, 0.21, 1.1], "600 K": [0.0012, 0.012, 0.11, 0.73], "900 K": [0.00073, 0.0073, 0.071, 0.52]}}, "fermi_level_below_the_valence_band_top_eV": {"300 K": [-0.14, -0.08, -0.01, 0.08], "600 K": [-0.33, -0.21, -0.09, 0.05], "900 K": [-0.55, -0.37, -0.19, 0.01]}, "conductivity_mass_in_electron_masses": {"300 K": [1.6, 1.6, 1.6, 1.7], "600 K": [1.8, 1.8, 1.8, 1.9], "900 K": [2.0, 2.0, 2.0, 2.2]}, "seebeck_mass_in_electron_masses": {"300 K": [4.0, 4.0, 4.0, 3.9], "600 K": [3.7, 3.7, 3.6, 3.4], "900 K": [3.3, 3.3, 3.2, 3.1]}, "highest_power_factor_over_relaxation_time_1e10_W_per_m_K2_s": {"300 K": 20, "600 K": 39, "900 K": 50}, "doping_at_that_power_factor_per_cm3": {"300 K": 5e+20, "600 K": 9e+20, "900 K": 1e+21}, "seebeck_coefficient_at_that_power_factor_microvolt_per_K": {"300 K": 149, "600 K": 172, "900 K": 195}, "gap_of_these_bands_eV": 4.45}, "ground_state": {"method": "r²SCAN", "program": "dft", "energy_above_hull_meV_per_atom": 0, "magnetic_order": "none"}, "notes_on_the_results": {"notes": ["The bands have a gap of 4.45 eV, against a gap of 4.71 eV without spin–orbit coupling.", "Within 0.3 eV of their top, the valence bands have maxima at the zone-boundary point k = (0.5, 0.5, 0) (2 valleys). Here k is in the reciprocal axes of the conventional cell. Valleys with a barrier of under 15 meV between them count as one.", "The values without an axis are for grains of all orientations side by side. It can conduct under 5% as well along c as it does at best, so the coefficient there is of little use.", "The highest power factor is sought among the dopings of 10¹⁷ to 10²¹ per cm³ that give the coefficient the carriers' own sign, and leave the Fermi level within 0.5 eV of the gap. At 900 K it is still rising at one of those limits."]}, "run_times": {"this_property": ["r²SCAN+SOC single point with band energies, 3 runs (12 atoms, 75 k-points): from 6 s (bands at 30 k-points) to 11 s (bands at 102 k-points) on 16 vCPUs (AMD EPYC), summing to 26 s.", "BoltzTraP2, band interpolation and Boltzmann transport (12 atoms, 4 bands, 213 irreducible k-points): 4 s on 4 vCPUs (Intel Xeon).", "BoltzTraP2, band interpolation and search for valleys (12 atoms, 4 bands, 213 irreducible k-points): 2 s on 4 vCPUs (Intel Xeon).", "Together these used 7.3 vCPU-minutes."]}}